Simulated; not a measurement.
{"formula": "Li2Ba2US5", "space_group": "C2/m", "property": "relaxed structure and formation energy", "method": {"name": "r²SCAN", "program": "dft", "known_error": "On compounds of Pa to Cm in our tests, with or without rVV10, it missed over 50 measured formation enthalpies by 0.07 to 0.08 eV per atom and 147 volumes by 2.2% on average. Its competing phases and elements may have used any of our builds. Put on one zero, their energies agreed within 0.13 meV per atom in nine of ten, but about one magnetic run in fifty ended in another state."}, "notes": ["A learned potential took the relaxation's first steps, and DFT finished it. No distortion of lower symmetry was looked for, except any that an order of spins or orbitals brings, so the crystal may be unstable against one.", "The values with spin–orbit coupling rest on a further run, with no atom moved and the spins started along c. All the others leave it out. With Pa to Cm we haven't tested the coupling's effect on the formation energy against measurement, and it can differ much between functionals and between programs.", "The hull is built from a list of measured and predicted phases of these elements, in the same method. Most of those were relaxed by a learned potential and then loosely by DFT, which in a few left the potential's cell as it was.", "In our tests the cohesive energies of Th to Cm missed by up to 1 eV per atom.", "A label such as S1 counts that element's sites, in the structure's order.", "The formation energy is relative to bcc Li, bcc Ba, α-U and orthorhombic S₈.", "Our list of phases has no other structure of this formula, so none was compared.", "A partly filled 5f shell has several states in r²SCAN, and a calculation can end in one that is up to 0.1 eV per atom above the lowest, with another gap and another ranking of the magnetic orders.", "The moments on uranium are the spins alone, without the orbital moment, which opposes the spin and is usually as large or larger. The real moments on uranium, and their order, may be quite different, or they may vanish.", "Uranium has no stable isotope, so this crystal is radioactive.", "Its gap is called direct or indirect in the zone of the magnetic cell, which is twice as large as the crystal's primitive cell and folds its bands. r²SCAN puts the filled 5f levels of uranium too high and the empty ones too low, so the real gap may be much wider than r²SCAN's.", "With spin–orbit coupling a gap in r²SCAN is usually too narrow, so it needn't be nearer the real one than the gap without.", "r²SCAN can choose the wrong magnetic order, or give one to a crystal that really has none."], "caution": "Some of these results are doubtful; see the notes after them.", "structure": {"cell": {"a": 13.725, "b": 4.187, "c": 9.732, "beta": 118.3}, "sites": [["Li", "4i", 0.4287, 0, 0.6754], ["Ba", "4i", 0.1712, 0, 0.7167], ["U", "2a", 0, 0, 0], ["S", "2d", 0, 0.5, 0.5], ["S", "4i", 0.1543, 0, 0.2969], ["S", "4i", 0.395, 0, 0.0651]], "relaxed_in": "r²SCAN", "before_relaxation": {"source": "a guess, made by putting other elements into another crystal's structure, and relaxing or resizing it with learned potentials", "space_group": "C2/m", "cell": {"a": 13.8, "b": 4.17, "c": 9.711, "beta": 118.07}, "sites": [["Li", "4i", 0.4331, 0, 0.6793], ["Ba", "4i", 0.1732, 0, 0.7109], ["U", "2a", 0, 0, 0], ["S", "2d", 0, 0.5, 0.5], ["S", "4i", 0.1517, 0, 0.2975], ["S", "4i", 0.3949, 0, 0.0648]]}}, "values": {"formation_energy_eV_per_atom": -2.042, "energy_above_hull_meV_per_atom": 0, "cohesive_energy_eV_per_atom": 4.79, "band_gap_eV": 0.7, "gap_is_direct": false, "least_direct_gap_eV": 0.94, "density_g_per_cm3": 4.63, "volume_Å3_per_atom": 24.62, "magnetic_order": "antiferromagnetic", "kind_of_order_is_decided_in_this_method": false, "net_moment_μB_per_formula_unit": 0.0, "formation_energy_with_spin_orbit_eV_per_atom": -2.042, "band_gap_with_spin_orbit_eV": 0.54, "dimensions_of_bonding": 3, "is_polar": false, "nearest_neighbours_Å": {"Li–S": 2.34, "U–S": 2.65, "Ba–S": 3.11}, "neighbours": {"Li": "4 S (1 at 2.34, 2 at 2.46 and 1 at 2.54 Å) [LiS₄, with angles of 99, 101 and 117°]", "Ba": "8 S (7 at 3.11 to 3.40 and 1 at 3.98 Å) and 5 Li (1 at 3.74, 2 at 3.79 and 2 at 3.98 Å) [1 more S at 4.41 Å]", "U": "6 S (2 at 2.65 and 4 at 2.78 Å) [US₆ octahedron, angles 82 to 98°]", "S1": "2 Li at 2.34 Å (180° apart) and 4 Ba at 3.11 Å", "S2": "2 Li at 2.46 Å, 1 U at 2.65 Å and 3 Ba (2 at 3.23 and 1 at 3.98 Å)", "S3": "1 Li at 2.54 Å, 2 U at 2.78 Å and 3 Ba (1 at 3.33 and 2 at 3.40 Å)"}, "shortest_distances_of_other_pairs_Å": {"Li–U": 3.52}, "lowest_mixture_of_other_formulas": [{"formula": "Ba2US4", "space_group": "Pbam", "share_of_atoms": 0.7, "formation_energy_eV_per_atom": -2.23, "structure_is_from": "Alexandria"}, {"formula": "Li2S", "space_group": "Fm-3m", "share_of_atoms": 0.3, "formation_energy_eV_per_atom": -1.511, "structure_is_from": "the Materials Project"}], "energy_above_that_mixture_meV_per_atom": -28}, "notes_on_the_results": {"notes": ["Through its 4 S, Li shares edges with 5 Ba and 2 U, and corners with 3 Li (Li–S–Li 117 to 180°) and 3 Ba. Through its 8 S, Ba shares faces with 2 Ba, edges with 5 Li, 5 Ba and 3 U, and corners with 3 Li, 2 Ba and 3 U. Through its 6 S, U shares edges with 4 Li, 6 Ba and 2 U, and corners with 6 Ba.", "The relaxed crystal is itself among the listed phases, one built by analogy with a form of Ba₂Cu₂US₅.", "The magnetic order is undecided, since the lowest states are too close to rank with confidence."]}, "run_times": {"relaxation_and_ground_state": ["The learned potential PET-OMat, first guess at the structure, which DFT may not use (10 atoms): 11 s on 4 vCPUs (AMD EPYC).", "r²SCAN single point, 3 runs (10 atoms): from 24 s (108 k-points, light settings) to 31 s (48 k-points, spin-polarised) on 4 vCPUs (Intel Xeon), summing to 85 s.", "r²SCAN single point, 18 runs (spin-polarised): from 7 s (10 atoms, 160 k-points, light settings) to 87 s (40 atoms, 36 k-points, light settings) on 16 vCPUs, summing to 8.5 min.", "r²SCAN relaxation (10 atoms, 108 k-points, spin-polarised, 7 steps): 1.7 min on 16 vCPUs (Intel Xeon).", "r²SCAN single point with band energies, 3 runs (20 atoms, spin-polarised): from 11 s (36 k-points, bands at 13 k-points) to 78 s (96 k-points, bands at 98 k-points) on 16 vCPUs, summing to 2.3 min.", "r²SCAN+SOC single point with band energies, 2 runs (20 atoms, 36 k-points): 87 s (with a search for the band edges over many further k-points) and 1.7 min (bands at 13 k-points) on 16 vCPUs (Intel Xeon).", "Together these used 4.3 vCPU-hours."]}}